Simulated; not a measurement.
{"film": "amorphous In–Ga–Zn oxide (In:Ga:Zn = 3:1:1)", "defect": "one added H", "method": "Plane-wave PAW DFT in VASP 6.6.1, with the potentials In_d, Ga_d_GW, Zn, O and H, at 450 eV, in a periodic amorphous cell of about 72 metal atoms, made self-consistent at the one k-point (¼, ¼, ¼). Each run begins with a rough one in PBEsol, which in a charged cell gives a BRMIX warning, as it starts from neutral atoms. Every run is a single point at a structure that r²SCAN relaxed in our DFT code, in a cell that a learned potential had quenched. A defect's structure is a minimum from a search about one site. It needn't be the lowest there, nor its charge the stable one. The cell has one defect for about 100 O, and a uniform background cancels any charge. Its O are matched to the perfect film's by the least movement, which also names any vacant site, and a distance from the defect is from the nearest of that site and its H. r²SCAN and LAK are meta-GGAs, and HSE06 is a screened hybrid. A quadrupole coupling, as NMR sees it, is C_Q = eQV_zz/h, where V_zz is the largest principal value in size of the electric field gradient at the nucleus, with the atoms at rest and no spin. η is that tensor's asymmetry, from 0 to 1, and near 1 the sign of C_Q means little. Q is 2.85783 for ²H, −25.58 for ¹⁷O, 772 for ¹¹⁵In, 107 for ⁷¹Ga and 122 for ⁶⁷Zn, in mb (Pyykkö, Mol. Phys. 116, 1328, 2018), the last good to 8%. The cores are frozen, so their polarisation is left out. The atoms described are any H, any hydroxyl's O, the nearest metal to any H on metal and, where electrons are trapped, the nearby metal or pair of metals whose spheres gain most s electrons in r²SCAN. Beside an H, those must also match the metals that hold the electrons in our DFT code. If that leaves no O or no metal, the most changed one is added, which is that within 4 Å whose 1s level the defect moves most, up or down. In, Ga and Zn count as bonded to O within 2.65, 2.35 and 2.5 Å, and to H within 2.45, 2.2 and 2.25, and H to O within 1.3.", "film's_making": "The film is modelled by 8 cubic, periodic and stoichiometric cells of 168 atoms, with no surface and no hydrogen of their own. A learned potential cooled each from a melt, at 10 K/ps from 1,900 to 700 K, at no pressure. r²SCAN relaxed the cells to zero pressure, though a cube keeps a shear stress of about 1 GPa, and aged them: it put a vacancy (neutral, and +2) or a proton at each O, or a hydride beside each metal atom, relaxed, undid that and relaxed again, and kept any form that was over 0.04 eV lower with no O–O or metal–metal bond. A wider search can still find lower ones. A sputtered or ALD film isn't made so, and its structure may differ.", "known_errors": "Against PySCF's r²SCAN with all electrons in 11 small molecules, the gradients at In, Ga and Zn were on average 10 to 12% too small with the usual potentials, and 2 to 4% with semicore ones, which free the next s and p shells. With either they were about 4% too small at O, and 3% too large at H. In four cells of amorphous InGaZnO₄, semicore potentials raised In's by 10%, Ga's by 9% and Zn's by 4%. No value here is corrected for that. In five defects' cells with the usual potentials, a cutoff of 600 eV or four k-points moved an element's in r²SCAN by under 1% on average. No larger cell was tried, and no second code has repeated a film.", "lab_check": "Against seven measured couplings of Zn, Ga and O in crystalline oxides and hydroxides, r²SCAN's median miss was 20%, which misses our bar of 15%, LAK's 20% and HSE06's 18%. r²SCAN's were 20 to 26% too small at three Ga, 43% at the one Zn, and up to 17% too large at three O. With semicore potentials, which we tried afterwards, its median miss was 18%. We found none at In or H, or in a film.", "series": "Quadrupole couplings: added H atoms in amorphous In–Ga–Zn oxide (In:Ga:Zn = 3:1:1)", "cell": {"name": "cell 1, site 95", "atoms_with_no_defect": "In42 Ga14 Zn14 O98", "side_Å": 13.01, "film's_density_g/cm³": 6.27}, "charge": "+1", "hydrogen_is": "a hydroxyl", "atoms_within_4_Å_of_the_defect_or_described_below,_by_their_numbers_in_this_cell,_xyz_in_Å": "H 168: 0.00 0.00 0.00; O 133: 0.10 -0.91 -0.33; O 145: -1.46 1.55 0.60; Ga 53: -1.48 -1.25 -1.41; Zn 60: 1.82 -1.57 -1.24; Zn 64: -1.55 0.37 2.27; O 95: 1.66 -0.28 2.29; O 143: 1.55 2.34 0.49; Zn 69: 2.56 0.76 1.01; Ga 42: -0.15 2.68 1.25; O 118: -1.46 0.16 -2.62; O 144: -1.19 -1.48 2.37; In 3: 0.94 -2.13 2.04; O 115: 3.19 -0.68 -0.21; O 72: -3.03 -1.25 -0.41; O 89: -0.36 1.74 3.02; O 84: -0.90 -2.89 -1.96; In 39: 1.56 3.15 -1.50; O 120: 1.71 -1.37 -3.16", "about_this_form": ["A wider search in r²SCAN has since found a lower form at this site and charge."], "nuclei": [{"nucleus": "²H of atom 168", "is": "a hydroxyl's H", "neighbours_(and_how_many_O_each_metal_has)": "nearest O at 0.972 and 2.21 Å; its O has Ga at 1.94 Å (4 O), Zn at 2.06 Å (4 O)", "C_Q_MHz": {"r²SCAN": 0.281, "LAK": 0.282, "HSE06": 0.282}, "η": {"r²SCAN": 0.04, "LAK": 0.04, "HSE06": 0.04}}, {"nucleus": "¹⁷O of atom 133", "is": "a hydroxyl's O", "neighbours_(and_how_many_O_each_metal_has)": "Ga at 1.94 Å (4 O), Zn at 2.06 Å (4 O); H at 0.972 Å", "from_the_defect_Å": 0.97, "in_the_perfect_film": "Ga at 1.91 Å (4 O), Zn at 2.01 Å (4 O), Zn at 2.02 Å (4 O), In at 2.47 Å (6 O)", "moved_from_there_Å": 0.33, "in_the_perfect_film_in_r²SCAN": {"C_Q_MHz": -3.46, "η": 0.12}, "C_Q_MHz": {"r²SCAN": -6.15, "LAK": -6.36, "HSE06": -6.21}, "η": {"r²SCAN": 0.88, "LAK": 0.79, "HSE06": 0.9}}, {"nucleus": "⁶⁷Zn of atom 60", "is": "the most changed metal within 4 Å", "neighbours": "O at 1.93, 1.94, 1.99 and 2.06 Å; nearest metal In at 2.96 Å", "from_the_defect_Å": 2.71, "in_the_perfect_film": "O at 1.95, 1.95, 1.99 and 2.02 Å; nearest metal Zn at 2.80 Å", "moved_from_there_Å": 0.17, "in_the_perfect_film_in_r²SCAN": {"C_Q_MHz": -14.6, "η": 0.81}, "C_Q_MHz": {"r²SCAN": -16.4, "LAK": -16.8, "HSE06": -17.1}, "η": {"r²SCAN": 0.64, "LAK": 0.64, "HSE06": 0.66}}], "other_atoms_within_4_Å": {"columns": "the atom (and its neighbours), its distance from the defect in Å, C_Q in MHz in the perfect film in r²SCAN, the same here in r²SCAN, LAK and HSE06, and η here in r²SCAN", "rows": ["O 145 (InGaZn) 2.21 4.34 4.23 4.00 4.34 0.63", "Ga 53 (4 O) 2.40 -8.8 18.9 19.2 19.8 0.55", "Zn 64 (4 O) 2.78 -21.5 -22.1 -22.5 -23.1 0.76", "O 95 (In2Zn) 2.84 4.06 5.46 5.09 5.69 0.29", "O 143 (InGaZn2) 2.85 1.49 2.87 2.59 3.09 0.51", "Zn 69 (4 O) 2.85 -15.4 28.4 29.0 28.8 0.31", "Ga 42 (4 O, was 5 O) 2.96 24.3 25.1 25.5 25.9 0.69", "O 118 (InGa2) 3.01 6.03 5.84 5.39 6.11 0.64", "O 144 (In2GaZn) 3.04 -1.92 2.13 2.00 2.21 0.91", "In 3 (5 O, was 6 O) 3.09 -409 -415 -413 -439 0.56", "O 115 (In2Zn2) 3.27 3.03 -2.17 -2.09 -2.26 0.79", "O 72 (InGaZn) 3.30 5.75 5.58 5.14 5.85 0.44", "O 89 (In2GaZn) 3.51 1.09 1.07 1.02 1.15 0.13", "O 84 (InGa2) 3.60 5.23 5.10 4.84 5.25 0.40", "In 39 (6 O) 3.82 160 199 197 209 0.52", "O 120 (InGaZn) 3.85 3.30 3.63 3.46 3.71 0.61"]}, "run_times": ["r²SCAN ground state, with core levels and field gradients, in VASP, 2 runs (168 to 169 atoms): 529 to 671 s each on 16 vCPUs (AMD EPYC, Intel Xeon).", "LAK ground state, with core levels and field gradients, in VASP (169 atoms): 813 s on 16 vCPUs (AMD EPYC).", "HSE06 ground state, with core levels and field gradients, in VASP (169 atoms): 3,006 s on 16 vCPUs (Intel Xeon)."]}